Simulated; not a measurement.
{"formula": "CaGa2I8", "space_group": "C2/m", "property": "spin–orbit splittings at the band edges", "method": {"name": "r²SCAN with spin–orbit coupling", "program": "dft", "known_error": "In our tests on 11 semiconductors with no atom heavier than tellurium, r²SCAN's split-off energies were typically 5% under the measured ones (in Carrier and Wei, arXiv:cond-mat/0403409), while its gaps are usually too narrow, and its spin splittings have had only one test against measurement (Sakano et al., arXiv:1205.3005)."}, "notes": ["The bands, and so the gap, were made self-consistent with spin–orbit coupling, with no atom moved.", "The crystal has an inversion, which with time reversal keeps every level twofold, so no band's spins are split.", "Coordinates of k are in the reciprocal axes of the conventional cell.", "The remaining notes are on the crystal's structure and ground state.", "The gap of a halide in r²SCAN+rVV10 is typically 25 to 35% too narrow, by our tests.", "With spin–orbit coupling a gap in r²SCAN+rVV10 is usually too narrow, so it needn't be nearer the real one than the gap without."], "values": {"r²SCAN_gap_without_the_coupling_eV": 2.56, "r²SCAN_gap_with_the_coupling_eV": 2.29, "valence_top_at": "Γ", "conduction_bottom_at": "zone-boundary point k = (0, 0, 0.5)", "valence_spin_splitting_meV": 0, "valence_spin_splitting_coefficient_α_eV_Å": 0, "conduction_spin_splitting_meV": 0, "conduction_spin_splitting_coefficient_α_eV_Å": 0}, "structure": {"cell": {"a": 13.58, "b": 10.096, "c": 6.968, "beta": 97.17}, "sites": [["Ca", "2a", 0, 0, 0], ["Ga", "4i", 0.1998, 0, 0.6535], ["I", "4i", 0.1971, 0, 0.2828], ["I", "4i", 0.3803, 0, 0.7932], ["I", "8j", 0.1041, 0.2041, 0.7575]], "relaxed_in": "r²SCAN+rVV10", "starting_structure": "a calculated one from the Open Quantum Materials Database"}, "ground_state": {"method": "r²SCAN+rVV10", "program": "dft", "energy_above_hull_meV_per_atom": 9, "magnetic_order": "none"}, "notes_on_the_results": {"notes": ["Without the coupling, neither edge is a threefold level that lies clear of the other bands, so no split-off energy is given."]}, "run_times": {"this_property": ["r²SCAN single point, 2 runs (11 atoms): 14 s (24 k-points) and 36 s (90 k-points) on 4 vCPUs (Intel Xeon).", "r²SCAN single point with band energies (11 atoms, 24 k-points, bands at 65 k-points): 17 s on 16 vCPUs (Intel Xeon).", "r²SCAN single point with band energies (11 atoms, 24 k-points, bands at 34 k-points): 39 s on 4 vCPUs (Intel Xeon).", "r²SCAN+SOC single point with band energies (11 atoms, 24 k-points, with a search for the band edges over many further k-points): 31 s on 16 vCPUs (Intel Xeon).", "Together these used 19 vCPU-minutes."]}}